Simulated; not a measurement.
{"formula": "Ba2ScPaO6", "space_group": "Fm-3m", "property": "Bader charges", "method": {"name": "r²SCAN, with Bader's analysis of the density", "program": "our DFT code", "known_error": "In our tests on over 100 crystals, our DFT code's and VASP's mean charges of an element differed by 0.01 e in the median, and by about 0.3 e at most, in perchlorates, where our DFT code's match a calculation with all the electrons."}, "notes": ["A Bader charge is not an oxidation state: in a salt it's usually smaller, and in an alloy it also counts how the atoms share the space.", "Our own script averages the atoms' charges, and gives any maximum of the density on a bond between two like atoms of a non-metal or metalloid to those atoms.", "The values leave out spin–orbit coupling.", "The remaining notes are on the crystal's structure and ground state.", "Few compounds of Pa have been made, so a missing competing phase is likelier than usual.", "Where empty 5f levels set the gap, that in r²SCAN can be far narrower than a hybrid functional's, and we haven't tested it against measurement.", "With spin–orbit coupling a gap in r²SCAN is usually too narrow, so it needn't be nearer the real one than the gap without."], "values": {"mean_charges_e": {"Ba": 1.59, "Sc": 2.11, "Pa": 2.87, "O": -1.36}, "mean_basin_volumes_Å3": {"Ba": 23.5, "Sc": 8.3, "Pa": 14.9, "O": 14.4}}, "structure": {"cell": {"a": 8.56}, "sites": [["Ba", "8c", 0.25, 0.25, 0.25], ["Sc", "4a", 0, 0, 0], ["Pa", "4b", 0.5, 0.5, 0.5], ["O", "24e", 0.2466, 0, 0]], "relaxed_in": "r²SCAN", "starting_structure": "a calculated one from the Materials Project"}, "ground_state": {"method": "r²SCAN", "program": "our DFT code", "energy_above_hull_meV_per_atom": 5, "magnetic_order": "none"}, "notes_on_the_results": {"notes": ["The remaining notes are on the crystal's structure and ground state.", "The crystal lies 5 meV per atom above another structure of this formula, one from our own calculations in space group I4/m."]}, "run_times": {"this_property": ["Our DFT code, r²SCAN single point with Bader charges (10 atoms, 6×6×6 k-mesh): 11 s on 4 vCPUs (Intel Xeon)."]}}